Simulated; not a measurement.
{"formula": "BiTi4S8", "space_group": "C2", "property": "relaxed structure and formation energy", "method": {"name": "r²SCAN", "program": "dft", "known_error": "On compounds other than oxides and halides in our tests, it missed measured formation enthalpies by 0.06 eV per atom and volumes by 1.6% on average. Its competing phases and elements may have used any of our builds. Put on one zero, their energies agreed within 0.13 meV per atom in nine of ten, but about one magnetic run in fifty ended in another state."}, "notes": ["A learned potential took the relaxation's first steps, and DFT finished it. No distortion of lower symmetry was looked for, except any that an order of spins or orbitals brings, so the crystal may be unstable against one.", "The values with spin–orbit coupling rest on a further run, with no atom moved and the spins started along c. All the others leave it out. In our tests on four compounds of Pb, formation energies lay 0.12 eV per atom below measured enthalpies on average without the coupling, and 0.03 below with it.", "The hull is built from a list of measured and predicted phases of these elements, in the same method. Most of those were relaxed by a learned potential and then loosely by DFT, which in a few left the potential's cell as it was.", "In our tests the cohesive energies of 22 transition metals missed by 0.4 eV per atom on average, and a compound carries its elements' errors in proportion.", "Without spin–orbit coupling, which lowers free atoms of Tl, Pb, Bi and Po, the cohesive energy is too high.", "A label such as Ti1 counts that element's sites, in the structure's order.", "Our list of phases has no other structure of this formula, so none was compared.", "Its gap is called direct or indirect in the zone of the magnetic cell, which is twice as large as the crystal's primitive cell and folds its bands.", "Without spin–orbit coupling, the gap in r²SCAN of a compound of Pb, Bi or Po can be far wider than the real one, as it is in PbTe and Bi₂Te₃.", "With spin–orbit coupling a gap in r²SCAN is usually too narrow, so it needn't be nearer the real one than the gap without.", "r²SCAN can choose the wrong magnetic order, or give one to a crystal that really has none."], "caution": "Some of these results are doubtful; see the notes after them.", "values": {"formation_energy_eV_per_atom": -1.326, "energy_above_hull_meV_per_atom": 56, "cohesive_energy_eV_per_atom": 4.76, "band_gap_eV": 0.17, "gap_is_direct": false, "least_direct_gap_eV": 0.18, "density_g_per_cm3": 3.9, "volume_Å3_per_atom": 21.52, "magnetic_order": "antiferromagnetic", "kind_of_order_is_decided_in_this_method": true, "net_moment_μB_per_formula_unit": 0.0, "formation_energy_with_spin_orbit_eV_per_atom": -1.302, "band_gap_with_spin_orbit_eV": 0.0, "dimensions_of_bonding": 3, "is_polar": true, "nearest_neighbours_Å": {"Ti–S": 2.4, "Bi–S": 2.68}, "neighbours": {"Bi": "6 S (2 at 2.68, 2 at 2.78 and 2 at 2.90 Å) [BiS₆ octahedron, angles 75 to 116°]", "Ti1": "6 S (2 at 2.40, 2 at 2.47 and 2 at 2.57 Å) and 3 Ti (1 at 3.11 and 2 at 3.26 Å) [TiS₆ octahedron, angles 78 to 102°]", "Ti2 and Ti3": "6 S at 2.44 to 2.52 Å and 1 Ti at 3.11 to 3.26 Å [TiS₆ octahedron, angles 81 to 99°]", "S1": "3 Ti (1 at 2.40, 1 at 2.44 and 1 at 2.45 Å) and 1 Bi at 2.90 Å", "S2": "3 Ti (2 at 2.51 and 1 at 2.57 Å) and 1 Bi at 2.68 Å", "S3": "3 Ti (2 at 2.44 and 1 at 2.45 Å)", "S4": "3 Ti (1 at 2.44, 1 at 2.47 and 1 at 2.52 Å) and 1 Bi at 2.78 Å"}, "shortest_distances_of_other_pairs_Å": {"Bi–Ti": 3.76}, "lowest_mixture_of_other_formulas": [{"formula": "TiS2", "space_group": "P-3m1", "share_of_atoms": 0.923, "formation_energy_eV_per_atom": -1.498, "structure_is_from": "the Materials Project"}, {"formula": "Bi", "share_of_atoms": 0.077}], "energy_above_that_mixture_meV_per_atom": 56}, "structure": {"cell": {"a": 12.033, "b": 7.007, "c": 7.766, "beta": 121.29}, "sites": [["Bi", "2a", 0, 0, 0], ["Ti", "2b", 0, 0.4874, 0.5], ["Ti", "2b", 0, 0.9308, 0.5], ["Ti", "4c", 0.2423, 0.6876, 0.4944], ["S", "4c", 0.007, 0.7037, 0.2666], ["S", "4c", 0.0143, 0.2033, 0.3032], ["S", "4c", 0.2375, 0.9398, 0.7076], ["S", "4c", 0.2381, 0.4447, 0.7161]], "relaxed_in": "r²SCAN", "before_relaxation": {"source": "a calculated one from the Alexandria database", "space_group": "R-3m", "cell": {"a": 6.853, "c": 20.719}, "sites": [["Bi", "3a", 0, 0, 0], ["Ti", "3b", 0, 0, 0.5], ["Ti", "9d", 0.5, 0, 0.5], ["S", "6c", 0, 0, 0.235], ["S", "18h", 0.1664, 0.8336, 0.0957]]}}, "notes_on_the_results": {"notes": ["The crystal's relaxation began in space group R-3m with 13 atoms in the primitive cell, and didn't keep that symmetry.", "Through its 6 S, Bi shares edges with 6 Ti, and corners with 6 Ti. Through its 6 S, Ti1 shares edges with 6 Ti, and corners with 6 Bi. Through their 6 S, Ti2 and Ti3 each share edges with 2 Bi and 6 Ti.", "The formation energy is relative to rhombohedral Bi, ω-Ti (lower in r²SCAN than its usual form) and orthorhombic S₈.", "Against the structure on which the magnetic orders were first compared, the lowest one's relaxation strains the crystal by up to 1.5% and shifts atoms by up to 0.33 Å.", "With spin–orbit coupling any gap is at most 0.05 eV."]}, "run_times": {"relaxation_and_ground_state": ["The learned potential PET-MAD, first guess at the structure, which DFT may not use (13 atoms): 14 s on 4 vCPUs (AMD EPYC).", "r²SCAN single point, 5 runs (13 atoms): from 6 s (5×5×5 k-mesh, light settings) to 14 s (5×5×5 k-mesh, spin-polarised, light settings) on 4 vCPUs (AMD EPYC), summing to 57 s.", "r²SCAN single point, 12 runs (spin-polarised): from 7 s (26 atoms, 64 k-points, light settings) to 66 s (26 atoms, 192 k-points) on 16 vCPUs (AMD EPYC), summing to 5.1 min.", "r²SCAN relaxation, 4 runs (spin-polarised): from 16 s (13 atoms, 196 k-points, 5 steps) to 2.2 min (26 atoms, 72 k-points, 11 steps) on 16 vCPUs (AMD EPYC), summing to 4.9 min.", "r²SCAN single point (13 atoms, 5×5×5 k-mesh, spin-polarised, light settings): 58 s on 16 vCPUs (AMD EPYC).", "r²SCAN single point with band energies, 3 runs (26 atoms, spin-polarised): from 19 s (24 k-points, bands at 12 k-points) to 62 s (200 k-points, bands at 21 k-points) on 16 vCPUs (AMD EPYC), summing to 2.4 min.", "r²SCAN+SOC single point with band energies (26 atoms, 24 k-points, bands at 12 k-points): 29 s on 16 vCPUs (AMD EPYC).", "Together these used 3.8 vCPU-hours."]}}